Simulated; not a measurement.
{"formula": "Ca5SeS4", "space_group": "C2/m", "property": "point defect", "of": {"defect": "Li on Ca's site", "site": ["Ca", "4i", 0.3968, 0, 0.6038]}, "method": {"name": "DD-RSH-CAM supercell at one k-point, with the atoms held where r²SCAN left them after a search in PBEsol, and corrected for its size", "program": "VASP 6.6.1, with our DFT code for the band gap and the permittivities, and pydefect 0.10.1 for the correction", "known_error": "Four deep acceptors' levels were 0.4 to 1.2 eV deeper than measured."}, "notes": ["Charges from +1 to −1 were calculated, in a supercell of 50 atoms whose images lie 10.0 Å apart. There, at one mean-value k-point, away from Γ, VASP relaxed twelve defect structures with PBEsol, and then, with r²SCAN, the best at each charge that the defect held. A relaxation stops, often at its first step in the second functional, once it is predicted to gain under 4 meV more in the first or 8 meV in the second, and that gain is counted. One that runs out of steps may have up to 50 meV left. The size correction (after Kumagai and Oba) uses a static permittivity of 10.9 to 11.0 by axis. Of three sites it is on the one that is lowest at a charge of −1, by 0.02 and 0.03 eV in PBEsol. Its other charges were started only there, and on another site its levels may differ.", "This Li has no valence electron left to give once the defect's charge is −1, so at +1 the further holes are on the host's atoms. Only the nearest neighbours are listed, so longer bonds may be left out.", "The remaining notes are on the crystal's structure and ground state.", "The gap in r²SCAN is typically 20 to 30% too narrow, by our tests."], "caution": "Some of these results are doubtful; see the notes after them.", "values": {"host_band_gap_eV": 3.99, "stable_charges": [1, 0, -1], "further_charges_may_be_stable": true, "transition_levels": [{"charges": "+1/0", "above_valence_band_eV": 0.51, "below_conduction_band_eV": 3.48}, {"charges": "0/-1", "above_valence_band_eV": 0.61, "below_conduction_band_eV": 3.39}]}, "structure": {"cell": {"a": 13.471, "b": 4.06, "c": 9.952, "beta": 119.5}, "sites": [["Ca", "2a", 0, 0, 0], ["Ca", "4i", 0.2022, 0, 0.805], ["Ca", "4i", 0.3968, 0, 0.6038], ["Se", "2c", 0, 0, 0.5], ["S", "4i", 0.2004, 0, 0.298], ["S", "4i", 0.4006, 0, 0.0993]], "relaxed_in": "r²SCAN", "starting_structure": "a calculated one from the Alexandria database"}, "ground_state": {"method": "r²SCAN", "program": "our DFT code", "energy_above_hull_meV_per_atom": 6, "magnetic_order": "none"}, "notes_on_the_results": {"notes": ["VASP then ran DD-RSH-CAM on three of the defect's structures and on the perfect cell, with the atoms held. Those are the states that were stable in r²SCAN or might become so, and the hybrid hasn't tested any other charge. The valence-band top is the perfect cell's highest level, moved by r²SCAN's step from its k-point to the true top, and the gap of 4.0 eV is DD-RSH-CAM's by our DFT code. DD-RSH-CAM's share of exact exchange falls from 100% at short range to 21% at long range, which is the inverse of the crystal's electronic permittivity, and is half way between at 0.4 Å.", "As the Fermi level rises through the gap, the defect's charge goes from +1 to 0, then −1. (+1/0) lies 0.51 eV above the valence-band top and 3.48 eV below the conduction-band bottom. (0/−1) lies 0.61 eV above the valence-band top and 3.39 eV below the conduction-band bottom.", "Counting from the valence-band top, the study from r²SCAN's energies, in HSE06's gap of 3.2 eV, has (0/−1) at 0.56 eV. That puts (0/−1) 2.67 eV below HSE06's conduction-band bottom. That study's energy at a charge of 0 isn't plain r²SCAN's, whose self-interaction tends to spread a carrier. The trapped hole's energy is taken from its orbital, as calculated in the same structure without that carrier.", "At a charge of −1, it has 4 S at 2.82 to 2.95 Å and 2 Se at 2.90 to 2.93 Å, where Ca had 4 S at 2.84 to 2.89 Å and 2 Se at 2.92 Å. At a charge of 0, with one unpaired electron and 78% of the atoms' spin on two Se, it has 4 S at 2.63 to 2.98 Å and 2 Se at 3.01 Å, where Ca had 4 S at 2.84 to 2.89 Å and 2 Se at 2.92 Å, and lies 0.3 Å off the site. At a charge of +1, it has 4 S at 2.54 to 3.03 Å and 2 Se at 2.58 Å, where Ca had 4 S at 2.84 to 2.89 Å and 2 Se at 2.92 Å, and lies 0.5 Å off the site, and 2 S atoms have moved 1.0 Å towards the defect's site, and two S have formed a bond of 2.14 Å.", "With self-interaction taken out, the study in r²SCAN traps a hole 0.56 eV from the valence-band top, at a charge of 0. Methods can differ by half an eV or more on such a carrier, even on one structure.", "No starting structure put a second hole into the first one's distortion, so a state with two may lie lower than any here, which would deepen its level or add one.", "The charge 0 is stable by only 0.05 eV, which is within this method's error, so it may not be stable at all."]}, "run_times": {"this_property": ["Our DFT code, r²SCAN DFPT permittivity and Born charges with their ground state (10 atoms, 48 k-points, further k-points of its own for the field's response): 15 s on 16 vCPUs (AMD EPYC).", "Our DFT code, RPA@r²SCAN dielectric matrix at one q-point with its ground state (10 atoms, 3 k-points, 988 empty bands, 150 eV screening cutoff): 14 s on 16 vCPUs (AMD EPYC).", "Our DFT code, DD-RSH-CAM single point (10 atoms, 54 k-points): 56 s on 16 vCPUs (AMD EPYC).", "Our DFT code, DD-RSH-CAM's screened stand-in single point with band energies (10 atoms, 54 k-points, bands at 2 k-points): 81 s on 16 vCPUs (AMD EPYC).", "Our DFT code, r²SCAN single point (10 atoms, 48 k-points): 5 s on 4 vCPUs (AMD EPYC).", "Our DFT code, HSE06 single point with band energies (10 atoms, 54 k-points, bands at 2 k-points): 95 s on 16 vCPUs (AMD EPYC).", "Our DFT code, r²SCAN single point with band energies (10 atoms, 108 k-points, bands at 4 k-points): 15 s on 4 vCPUs (AMD EPYC).", "Our DFT code, r²SCAN DFPT Γ-point phonons, permittivity and Born charges with their ground state (10 atoms, 48 k-points, further k-points of its own for the field's response): 38 s on 16 vCPUs (AMD EPYC).", "pydefect, finite-size charge corrections, 20 runs: 2 to 4 s each on 4 vCPUs, summing to 48 s.", "Its runs, timed or not, include those on the perfect crystal, and the semilocal search for the defect's structures."]}}